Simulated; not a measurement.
{"formula": "PrFe4Sb12", "space_group": "Im-3", "property": "surface energy and work function", "of": {"face": "(1 1 0)", "terminations": ["Sb, with 2 Sb at 0.09 Å beneath it as cut", "2 Sb, with Fe2Sb2 at 1.07 Å beneath it as cut"]}, "method": {"name": "r²SCAN on a slab", "program": "our DFT code", "known_error": "In our r²SCAN tests on four faces of Fe and Ni, work functions were 0.25 to 1.0 eV too low, and Fe's mean surface energy matched measurement; other magnets' are untested."}, "notes": ["The slab was started in the crystal's magnetic order, and no other was tried at the face.", "The surface stress is rough: in our test on one face of a metal, it went from 0.8 to 1.9 N/m with the mesh and the thickness.", "The moments are sizes, for each element's outermost atoms, however deep those lie. Each is within a sphere whose radius is about 0.4 of its atom's shortest bond, so a change in that bond at the face changes the value by that alone.", "The slab's two sides differ, so its energy and stress are their means, and any pair of numbers is in the order of the terminations.", "The slab is bare and stoichiometric. A learned potential (PET-OMat) chose its cut and starting positions, from which r²SCAN relaxed it, with its middle held. A reconstruction may have been missed, and no other thickness was tried.", "The values leave out spin–orbit coupling.", "The remaining notes are on the crystal's structure and ground state.", "Pr is calculated as trivalent, with its 4f electrons held in the core, so their moment and levels are left out. Its PAW file is pslibrary's, regenerated with an added f projector that was set by agreement with VASP.", "r²SCAN puts the magnetic metals Cr, Fe and Co too low in energy beside many of their compounds, so one that has been made can seem unstable, most of all where that element is among its competing phases.", "The ground state's values with spin–orbit coupling are our DFT code's without it, plus the changes that VASP finds in r²SCAN, since our DFT code can't add it with our PAW files that hold 4f electrons in the core.", "r²SCAN can give a metal moments that are too large, or that the real one lacks, and can choose the wrong order."], "caution": "Some of these results are doubtful; see the notes after them.", "values": {"mean_surface_energy_J_per_m2": 0.81, "work_function_eV": [4.6, 4.6], "mean_tensile_surface_stress_averaged_over_directions_N_per_m": 0.1, "outer_atoms_move_out_from_slab_middle_A": [{"Sb": 0.19}, {"Sb": -0.01}], "moment_within_spheres_of_topmost_atoms_μB": [{"Fe": 2.57}, {"Fe": 2.41}], "their_moment_within_spheres_in_the_crystal_μB": [{"Fe": 1.23}, {"Fe": 1.23}]}, "structure": {"cell": {"a": 9.18}, "sites": [["Pr", "2a", 0, 0, 0], ["Fe", "8c", 0.25, 0.25, 0.25], ["Sb", "24g", 0, 0.1608, 0.3358]], "relaxed_in": "r²SCAN", "starting_structure": "a calculated one from the Materials Project", "slab": {"atoms": 68, "thickness_A": 13.0, "surface_cell": {"a": 9.18, "b": 12.98, "gamma": 90.0}}}, "ground_state": {"method": "r²SCAN", "program": "our DFT code", "energy_above_hull_meV_per_atom": 60, "magnetic_order_without_4f_moments": "antiferromagnetic"}, "notes_on_the_results": {"notes": ["Those differ slightly, which adds to the error of any difference between the runs, and can by itself fail a check.", "The cut breaks 6.7 Fe–Sb (2.56 Å), 5.0 Pr–Sb (3.42 Å) and 3.4 Sb–Sb (2.95 to 3.01 Å) bonds per nm², for the two new faces together.", "Another cut of this face gives 0.82 J/m², as the mean of its two sides."]}, "run_times": {"this_property": ["The learned potential PET-OMat, first guess at the structure, which DFT may not use (34 atoms): 9 s on 4 vCPUs (AMD EPYC).", "The learned potential PET-OMat, screening and relaxations of candidate slabs, 3 runs (at most 96 atoms): from 89 s (1 face) to 2.2 min (3 faces) on 16 vCPUs (Intel Xeon), summing to 5.3 min.", "Our DFT code, r²SCAN relaxation in a fixed cell, 6 runs (68 atoms, spin-polarised, cell with vacuum): from 5.5 min (9 k-points, 7 steps) to 42 min (9 k-points, 30 steps) on 16 vCPUs, summing to 1.9 h.", "Our DFT code, r²SCAN single point, 8 runs (spin-polarised): from 5.3 min (68 atoms, 25 k-points, cell with vacuum) to 16 min (68 atoms, 30 k-points, cell with vacuum) on 16 vCPUs (AMD EPYC), summing to 75 min.", "Our DFT code, r²SCAN single point (68 atoms, 25 k-points, spin-polarised, cell with vacuum): 13 min on 32 vCPUs (AMD EPYC).", "Together these used 58 vCPU-hours.", "These runs were for 6 cuts of its faces together."]}}